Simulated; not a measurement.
{"formula": "Ba3InP3", "space_group": "Pnma", "property": "effective masses", "method": {"name": "r²SCAN+rVV10 without spin–orbit coupling or phonons, as the bare bands' conductivity masses, averaged over each edge's carriers at 300 K", "program": "The DFT code and BoltzTraP2 26.3.1", "known_error": "In our tests against HSE06 with spin–orbit coupling, r²SCAN's mean masses were 8% off for the electrons of 12 semiconductors and 13% off for the holes of nine, which were mostly too light."}, "notes": ["A carrier's mass is the harmonic mean over directions.", "The distance to the next band is the least at one k-point, among the states within 0.1 eV of the edge."], "caution": "The crystal's structure or ground state is in some doubt; see the notes after the results.", "values": {"electron_mass_mₑ": 0.41, "electron_masses_by_direction_mₑ": {"along b": 0.19, "along a": 0.92, "along c": 1.1}, "electron_density_of_states_mass_mₑ": 0.57, "effective_density_of_conduction_states_at_300_K_per_cm3": 1.1e+19, "conduction_bottom_at": "Γ", "distance_to_the_next_conduction_band_eV": 0.13, "hole_mass_mₑ": 1.1, "hole_masses_by_direction_mₑ": {"along b": 0.53, "along c": 1.7, "along a": 4.9}, "hole_density_of_states_mass_mₑ": 1.6, "effective_density_of_valence_states_at_300_K_per_cm3": 5.2e+19, "valence_top_at": "Γ", "distance_to_the_next_valence_band_eV": 0.0}, "structure": {"cell": {"a": 13.748, "b": 4.5, "c": 14.124}, "sites": [["Ba", "4c", 0.0829, 0.25, 0.1066], ["Ba", "4c", 0.2768, 0.25, 0.303], ["Ba", "4c", 0.3652, 0.25, 0.0021], ["In", "4c", 0.0529, 0.25, 0.7038], ["P", "4c", 0.0409, 0.25, 0.3503], ["P", "4c", 0.0843, 0.25, 0.8835], ["P", "4c", 0.2294, 0.25, 0.6303]], "relaxed_in": "r²SCAN+rVV10", "starting_structure": "a calculated one from the Alexandria database"}, "ground_state": {"method": "r²SCAN+rVV10", "program": "dft", "energy_above_hull_meV_per_atom": 0, "magnetic_order": "none"}, "notes_on_the_results": {"notes": ["The remaining notes are on the crystal's structure and ground state.", "Learned potentials relaxed some other structures of this formula and put them higher, and DFT didn't calculate them, so one may still be lower.", "At its size, the gap in r²SCAN+rVV10 is typically 20 to 40% too narrow, by our tests, and can be under half the real one."]}, "run_times": {"this_property": ["r²SCAN+rVV10 single point with band energies, 6 runs (28 atoms, 32 k-points): from 24 s (bands at 20 k-points) to 2.5 min (bands at 320 k-points) on 16 vCPUs (AMD EPYC), summing to 8.0 min.", "BoltzTraP2, band interpolation and Boltzmann transport (28 atoms, 12 bands, 570 irreducible k-points): 11 s on 4 vCPUs (Intel Xeon).", "Together these used 2.1 vCPU-hours."]}}